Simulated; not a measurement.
{"formula": "Y2IrPtSi4", "space_group": "Amm2", "property": "electric field gradients and quadrupole couplings", "method": {"name": "r²SCAN", "program": "dft", "known_error": "These runs use's own PAW data, which differ from the ground state's."}, "notes": ["The gradients are for atoms at rest. Vzz is the tensor's principal value of largest size. A coupling is the size of eQVzz/h, for the isotope's tabulated quadrupole moment Q (Stone, IAEA, INDC(NDS)-0833, 2021). A site's number counts its element's sites in the structure's order.", "Spin–orbit coupling is left out, which can move the gradients at and beside Ir and Pt. In our tests it moved some heavy elements' by next to nothing, and Bi's in Bi₂Se₃ by over half.", "We haven't compared a gradient at Pt with measurement, so the known error doesn't cover it."], "caution": "Some of these results are doubtful; see the notes after them.", "values": {"sites": {"Y1": {"Vzz_1e21_V_per_m2": 2.98, "asymmetry": 0.25}, "Y2": {"Vzz_1e21_V_per_m2": 3.91, "asymmetry": 0.32}, "Ir": {"Vzz_1e21_V_per_m2": 3.05, "asymmetry": 0.28, "Vzz_axis": "along b", "isotope": "191Ir", "quadrupole_coupling_size_MHz": 60.1, "highest_NQR_line_MHz": 30.5}, "Pt": {"Vzz_1e21_V_per_m2": 4.18, "asymmetry": 0.99}, "Si1": {"Vzz_1e21_V_per_m2": 2.74, "asymmetry": 0.38}, "Si2": {"Vzz_1e21_V_per_m2": -3.47, "asymmetry": 0.72}, "Si3": {"Vzz_1e21_V_per_m2": 3.09, "asymmetry": 0.93}, "Si4": {"Vzz_1e21_V_per_m2": 2.89, "asymmetry": 0.29}}}, "structure": {"cell": {"a": 4.166, "b": 4.131, "c": 16.723}, "sites": [["Y", "2a", 0, 0, 0], ["Y", "2b", 0.5, 0, 0.2094], ["Ir", "2a", 0, 0, 0.7833], ["Pt", "2b", 0.5, 0, 0.4311], ["Si", "2a", 0, 0, 0.355], ["Si", "2a", 0, 0, 0.6435], ["Si", "2b", 0.5, 0, 0.5719], ["Si", "2b", 0.5, 0, 0.8534]], "relaxed_in": "r²SCAN", "starting_structure": "a calculated one from the Open Quantum Materials Database"}, "ground_state": {"method": "r²SCAN", "program": "dft", "energy_above_hull_meV_per_atom": 22, "magnetic_order": "none"}, "notes_on_the_results": {"notes": ["By Löwdin's projections in the DFT code, Ir's d orbitals hold 8.16 electrons, and dxy + dx²−y² − (dxz + dyz)/2 − dz² is 0.00, with z along the axis of Vzz. These counts move charge from anions to cations, so they compare only between sites with like neighbours, and to about 0.03 electron. A positive imbalance makes Vzz more positive, but uneven p orbitals, which aren't counted, often outweigh it.", "The gradient at Pt is what is left of large parts that cancel.", "The gradient at Ir is less sure than the known error says.", "At Y1, Y2, Pt, Si1, Si2, Si3 and Si4, a coarser mesh of k-points may change the gradient by up to a quarter, or by 0.04 × 10²¹ V/m² where it is small.", "Where the asymmetry is near 1, Vzz's sign and axis say little."]}, "run_times": {"this_property": ["r²SCAN single point with electric field gradients (8 atoms, 2,750 k-points): 2.2 min on 4 vCPUs (Intel Xeon).", "r²SCAN single point with electric field gradients on a coarser k-mesh as a check (8 atoms, 1,296 k-points): 86 s on 4 vCPUs (Intel Xeon).", "r²SCAN single point (8 atoms, 576 k-points): 26 s on 4 vCPUs (AMD EPYC).", "Together these used 16 vCPU-minutes."]}}